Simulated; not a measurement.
{"series": "Ions by the loss of Cp from HfCp2Meₙ, in the gas", "what_changes": "the number of Me ligands, n", "about": "These values are gathered from the members' own records, and the series may have further members that aren't given here. A pair of members is compared in the methods that have both. The methods disagree on it if two put it in opposite orders, each by more than any stated margin, and it's otherwise too close to tell if one is within that margin. Signs are counted likewise. A percentage is null where the mean size is within the margin. Agreement between methods doesn't show that they're right.", "quantities": [{"quantity": "the threshold at 0 K of dissociative attachment, with the electron on what is lost, in eV", "methods_and_checks": ["A threshold is the least energy that an electron has to bring for the parts at rest, with no barrier or resonance calculated, and a negative one means that the step gives out energy. Single points in PySCF, in a triple-zeta basis with diffuse functions (quadruple zeta for CCSD(T)), on ωB97X-D3(BJ) structures, with a shared spin–orbit shift and, unless the value is vertical, zero-point energy. A member may never have been made. Each ion has the lowest form that any start reached. Other isomers weren't searched for, and may lie lower. Thresholds of attachment aren't checked against measurements."], "members": [{"member": "e⁻ + HfCp2 → HfCp + Cp⁻", "note": "The singlet of HfCp2 lies too close to its triplet to be sure of its spin. In the reference determinant of B2GP-PLYP-D3(BJ), HfCp is a mixture of spins (⟨S²⟩ is 1.14, against 0.75 for a pure doublet), which makes B2GP-PLYP-D3(BJ) less sure.", "ωB97M-V": 2.73, "PBE0-D3(BJ)": 2.91, "r²SCAN-D4": 2.96, "B2GP-PLYP-D3(BJ)": 2.94}, {"member": "e⁻ + HfCp2Me → HfCpMe + Cp⁻", "note": "In ωB97M-V, HfCpMe is a mixture of spins (⟨S²⟩ is 0.41, against 0.00 for a pure singlet), and no energy is corrected for that.", "ωB97M-V": 2.89, "PBE0-D3(BJ)": 2.94, "r²SCAN-D4": 2.96, "B2GP-PLYP-D3(BJ)": 3.06}, {"member": "e⁻ + HfCp2Me2 → HfCpMe2 + Cp⁻", "ωB97M-V": 2.75, "PBE0-D3(BJ)": 2.63, "r²SCAN-D4": 2.57, "B2GP-PLYP-D3(BJ)": 2.85}], "agreement": {"margin": 0.05, "all methods": {"on_each_member's_sign": {"agree": 3, "disagree": 0}, "on_each_pair's_order": {"agree": 1, "disagree": 0, "too_close_to_tell": 2}}, "PBE0-D3(BJ) against ωB97M-V": {"on_each_member's_sign": {"agree": 3, "disagree": 0}, "on_each_pair's_order": {"agree": 1, "disagree": 0, "too_close_to_tell": 2}, "mean_difference": 0.0367, "mean_absolute_difference_as_percent_of_the_mean_size": 4.2, "mean_absolute_difference_in_changes_between_members_as_percent_of_their_mean_size": 187.5}, "r²SCAN-D4 against ωB97M-V": {"on_each_member's_sign": {"agree": 3, "disagree": 0}, "on_each_pair's_order": {"agree": 1, "disagree": 0, "too_close_to_tell": 2}, "mean_difference": 0.04, "mean_absolute_difference_as_percent_of_the_mean_size": 5.7, "mean_absolute_difference_in_changes_between_members_as_percent_of_their_mean_size": 256.2}, "B2GP-PLYP-D3(BJ) against ωB97M-V": {"on_each_member's_sign": {"agree": 3, "disagree": 0}, "on_each_pair's_order": {"agree": 2, "disagree": 0, "too_close_to_tell": 1}, "mean_difference": 0.16, "mean_absolute_difference_as_percent_of_the_mean_size": 5.7, "mean_absolute_difference_in_changes_between_members_as_percent_of_their_mean_size": 68.7}}}, {"quantity": "the threshold at 0 K of dissociative ionisation, in eV", "methods_and_checks": ["A threshold is the least energy that an electron has to bring for the parts at rest, with no barrier or resonance calculated, and a negative one means that the step gives out energy. Single points in PySCF, in a triple-zeta basis with diffuse functions (quadruple zeta for CCSD(T)), on ωB97X-D3(BJ) structures, with a shared spin–orbit shift and, unless the value is vertical, zero-point energy. A member may never have been made. Each ion has the lowest form that any start reached. Other isomers weren't searched for, and may lie lower. The check that follows covers only the members that are marked as within it. On 16 measured thresholds of dissociative ionisation (of halomethanes, three hydrides and three carbonyls), ωB97M-V is off by a mean of 0.25 eV (2.1%), which passes the limit of 3% that was set beforehand, as do its trends."], "members": [{"member": "e⁻ + HfCp2 → HfCp⁺ + Cp + 2 e⁻", "note": "The methods disagree on the spin of HfCp⁺: the triplet is lower in PBE0-D3(BJ) and r²SCAN-D4, by up to 0.08 eV. The relaxed HfCp⁺ is taken as the singlet in every method. The singlet of HfCp2 lies too close to its triplet to be sure of its spin. Its own record has more doubts.", "ωB97M-V": 10.48, "PBE0-D3(BJ)": 10.55, "r²SCAN-D4": 10.55, "B2GP-PLYP-D3(BJ)": 10.71}, {"member": "e⁻ + HfCp2Me → HfCpMe⁺ + Cp + 2 e⁻", "ωB97M-V": 10.77, "PBE0-D3(BJ)": 10.59, "r²SCAN-D4": 10.56, "B2GP-PLYP-D3(BJ)": 10.87}, {"member": "e⁻ + HfCp2Me2 → HfCpMe2⁺ + Cp + 2 e⁻", "ωB97M-V": 10.46, "PBE0-D3(BJ)": 10.25, "r²SCAN-D4": 10.22, "B2GP-PLYP-D3(BJ)": 10.61}], "agreement": {"margin": 0.05, "all methods": {"on_each_member's_sign": {"agree": 3, "disagree": 0}, "on_each_pair's_order": {"agree": 1, "disagree": 0, "too_close_to_tell": 2}}, "PBE0-D3(BJ) against ωB97M-V": {"on_each_member's_sign": {"agree": 3, "disagree": 0}, "on_each_pair's_order": {"agree": 1, "disagree": 0, "too_close_to_tell": 2}, "mean_difference": -0.107, "mean_absolute_difference_as_percent_of_the_mean_size": 1.5, "mean_absolute_difference_in_changes_between_members_as_percent_of_their_mean_size": 90.3}, "r²SCAN-D4 against ωB97M-V": {"on_each_member's_sign": {"agree": 3, "disagree": 0}, "on_each_pair's_order": {"agree": 1, "disagree": 0, "too_close_to_tell": 2}, "mean_difference": -0.127, "mean_absolute_difference_as_percent_of_the_mean_size": 1.6, "mean_absolute_difference_in_changes_between_members_as_percent_of_their_mean_size": 100.0}, "B2GP-PLYP-D3(BJ) against ωB97M-V": {"on_each_member's_sign": {"agree": 3, "disagree": 0}, "on_each_pair's_order": {"agree": 2, "disagree": 0, "too_close_to_tell": 1}, "mean_difference": 0.16, "mean_absolute_difference_as_percent_of_the_mean_size": 1.5, "mean_absolute_difference_in_changes_between_members_as_percent_of_their_mean_size": 41.9}}}, {"quantity": "the threshold at 0 K of dissociative attachment, with the electron on what remains, in eV", "methods_and_checks": ["A threshold is the least energy that an electron has to bring for the parts at rest, with no barrier or resonance calculated, and a negative one means that the step gives out energy. Single points in PySCF, in a triple-zeta basis with diffuse functions (quadruple zeta for CCSD(T)), on ωB97X-D3(BJ) structures, with a shared spin–orbit shift and, unless the value is vertical, zero-point energy. A member may never have been made. Each ion has the lowest form that any start reached. Other isomers weren't searched for, and may lie lower. Thresholds of attachment aren't checked against measurements."], "members": [{"member": "e⁻ + HfCp2 → HfCp⁻ + Cp", "note": "The singlet of HfCp2 lies too close to its triplet to be sure of its spin. In the reference determinant of B2GP-PLYP-D3(BJ), HfCp⁻ is a mixture of spins (⟨S²⟩ is 2.36, against 2.00 for a pure triplet), which makes B2GP-PLYP-D3(BJ) less sure.", "ωB97M-V": 4.28, "PBE0-D3(BJ)": 4.15, "r²SCAN-D4": 4.12, "B2GP-PLYP-D3(BJ)": 4.48}, {"member": "e⁻ + HfCp2Me → HfCpMe⁻ + Cp", "note": "In the reference determinant of B2GP-PLYP-D3(BJ), HfCpMe⁻ is a mixture of spins (⟨S²⟩ is 0.98, against 0.75 for a pure doublet), which makes B2GP-PLYP-D3(BJ) less sure.", "ωB97M-V": 4.33, "PBE0-D3(BJ)": 4.27, "r²SCAN-D4": 4.18, "B2GP-PLYP-D3(BJ)": 4.48}, {"member": "e⁻ + HfCp2Me2 → HfCpMe2⁻ + Cp", "ωB97M-V": 4.28, "PBE0-D3(BJ)": 4.11, "r²SCAN-D4": 4.01, "B2GP-PLYP-D3(BJ)": 4.3}], "agreement": {"margin": 0.05, "all methods": {"on_each_member's_sign": {"agree": 3, "disagree": 0}, "on_each_pair's_order": {"agree": 0, "disagree": 0, "too_close_to_tell": 3}}, "PBE0-D3(BJ) against ωB97M-V": {"on_each_member's_sign": {"agree": 3, "disagree": 0}, "on_each_pair's_order": {"agree": 0, "disagree": 0, "too_close_to_tell": 3}, "mean_difference": -0.12, "mean_absolute_difference_as_percent_of_the_mean_size": 2.8, "mean_absolute_difference_in_changes_between_members_as_percent_of_their_mean_size": null}, "r²SCAN-D4 against ωB97M-V": {"on_each_member's_sign": {"agree": 3, "disagree": 0}, "on_each_pair's_order": {"agree": 0, "disagree": 0, "too_close_to_tell": 3}, "mean_difference": -0.193, "mean_absolute_difference_as_percent_of_the_mean_size": 4.5, "mean_absolute_difference_in_changes_between_members_as_percent_of_their_mean_size": null}, "B2GP-PLYP-D3(BJ) against ωB97M-V": {"on_each_member's_sign": {"agree": 3, "disagree": 0}, "on_each_pair's_order": {"agree": 0, "disagree": 0, "too_close_to_tell": 3}, "mean_difference": 0.123, "mean_absolute_difference_as_percent_of_the_mean_size": 2.9, "mean_absolute_difference_in_changes_between_members_as_percent_of_their_mean_size": null}}}]}